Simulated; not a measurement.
{"formula": "Ta8Au", "space_group": "I4/mmm", "property": "Bader charges", "method": {"name": "r²SCAN, with Bader's analysis of the density", "program": "our DFT code", "known_error": "In our tests on over 100 crystals, our DFT code's and VASP's mean charges of an element differed by 0.01 e in the median, and by about 0.3 e at most, in perchlorates, where our DFT code's match a calculation with all the electrons."}, "notes": ["Sites are numbered by element in the order of the structure's list, and are given only where an element's atoms differ by 0.05 e or more.", "A Bader charge is not an oxidation state: in a salt it's usually smaller, and in an alloy it also counts how the atoms share the space.", "Our own script averages the atoms' charges, and gives any maximum of the density on a bond between two like atoms of a non-metal or metalloid to those atoms.", "Electrons between the atoms, as in an electride, count as an atom's unless the density has a maximum there.", "The values leave out spin–orbit coupling."], "structure": {"cell": {"a": 9.666, "c": 3.445}, "sites": [["Ta", "8h", 0.3315, 0.3315, 0], ["Ta", "8i", 0.3322, 0, 0], ["Au", "2a", 0, 0, 0]], "relaxed_in": "r²SCAN", "starting_structure": "a calculated one from the Alexandria database"}, "values": {"mean_charges_e": {"Ta": 0.2, "Au": -1.58}, "charges_of_unlike_sites_e": {"Ta1": 0.26, "Ta2": 0.14}, "mean_basin_volumes_Å3": {"Ta": 17.3, "Au": 22.3}}, "ground_state": {"method": "r²SCAN", "program": "our DFT code", "energy_above_hull_meV_per_atom": 0, "magnetic_order": "none"}, "run_times": {"this_property": ["Our DFT code, r²SCAN single point with Bader charges (9 atoms, 648 k-points): 41 s on 4 vCPUs (AMD EPYC)."]}}